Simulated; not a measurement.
{"formula": "La2AsH3", "space_group": "C2/m", "property": "relaxed structure and formation energy", "method": {"name": "r²SCAN", "program": "dft", "known_error": "On compounds other than oxides and halides in our tests, it missed measured formation enthalpies by 0.06 eV per atom and volumes by 1.6% on average. Its competing phases and elements may have used any of our builds. Put on one zero, their energies agreed within 0.13 meV per atom in nine of ten, but about one magnetic run in fifty ended in another state."}, "notes": ["The hull is built from a list of measured and predicted phases of these elements, in the same method. Most of those were relaxed by a learned potential and then loosely by DFT, which in a few left the potential's cell as it was.", "The formation energy leaves out zero-point energy, which matters with so much hydrogen.", "A label such as La1 counts that element's sites, in the structure's order.", "The formation energy is relative to double hcp La, black As (not its usual form) and H₂ molecules.", "The gap in r²SCAN is typically 20 to 30% too narrow, by our tests."], "structure": {"cell": {"a": 15.403, "b": 4.034, "c": 7.387, "beta": 115.89}, "sites": [["La", "4i", 0.0255, 0, 0.2541], ["La", "4i", 0.2903, 0, 0.2912], ["As", "4i", 0.369, 0, 0.9573], ["H", "4i", 0.0956, 0, 0.6228], ["H", "4i", 0.1941, 0, 0.4807], ["H", "4i", 0.4353, 0, 0.581]], "relaxed_in": "r²SCAN", "before_relaxation": {"source": "a guess, made by putting other elements into a known structure and scaling its cell", "space_group": "C2/m", "cell": {"a": 15.289, "b": 4.004, "c": 7.228, "beta": 114.93}, "sites": [["La", "4i", 0.0267, 0, 0.2624], ["La", "4i", 0.297, 0, 0.3131], ["As", "4i", 0.3675, 0, 0.9499], ["H", "4i", 0.0961, 0, 0.6208], ["H", "4i", 0.1926, 0, 0.4777], ["H", "4i", 0.4393, 0, 0.5859]]}}, "values": {"formation_energy_eV_per_atom": -1.034, "energy_above_hull_meV_per_atom": 57, "cohesive_energy_eV_per_atom": 3.99, "band_gap_eV": 1.28, "gap_is_direct": false, "least_direct_gap_eV": 1.48, "density_g_per_cm3": 5.72, "volume_Å3_per_atom": 17.2, "magnetic_order": "none", "dimensions_of_bonding": 3, "is_polar": false, "nearest_neighbours_Å": {"H–H": 2.19, "La–H": 2.3, "La–As": 3.09}, "neighbours": {"La1": "5 H (2 at 2.30, 2 at 2.40 and 1 at 2.45 Å), 4 As (2 at 3.17 and 2 at 3.37 Å) and 1 La at 3.48 Å", "La2": "6 H (1 at 2.32, 1 at 2.44 and 4 at 2.57 Å) and 3 As (2 at 3.09 and 1 at 3.19 Å)", "As": "7 La at 3.09 to 3.37 Å", "H1": "1 H at 2.19 Å and 4 La (1 at 2.40, 1 at 2.45 and 2 at 2.57 Å)", "H2": "1 H at 2.19 Å and 4 La (1 at 2.40, 1 at 2.44 and 2 at 2.57 Å)", "H3": "3 La (2 at 2.30 and 1 at 2.32 Å)"}, "lowest_mixture_of_other_formulas": [{"formula": "LaH3", "space_group": "P6_3cm", "share_of_atoms": 0.667, "formation_energy_eV_per_atom": -0.683, "structure_is_by_analogy": true}, {"formula": "LaAs", "space_group": "Fm-3m", "share_of_atoms": 0.333, "formation_energy_eV_per_atom": -1.838, "structure_is_from": "the Materials Project"}], "energy_above_that_mixture_meV_per_atom": 34}, "notes_on_the_results": {"notes": ["DFT reaches this structure both by itself and after a learned potential has taken the relaxation's first steps. No distortion of lower symmetry was looked for, except any that an order of spins or orbitals brings, so the crystal may be unstable against one.", "Through its 4 As and 5 H, La1 shares faces with 6 La, edges with 6 La, and corners with 6 La. Through its 3 As and 6 H, La2 shares faces with 5 La, edges with 7 La, and corners with 6 La.", "The crystal lies 57 meV per atom above another structure of this formula, one from our own calculations in space group P-3m1. That structure has a formation energy of −1.090 eV per atom and 16.9 Å³ per atom, and is listed with 6 atoms in its primitive cell. On its own mesh of k-points, that structure's gap is 1.5 eV in r²SCAN.", "No moments survive from a start with parallel spins.", "The band gap is indirect, from a point near k = (0, 0.1, 0) to the zone-boundary point k = (1, 0, −0.5). The least direct gap lies at the zone-boundary point k = (1, 0, −0.5). Here k is in the reciprocal axes of the conventional cell."]}, "run_times": {"relaxation_and_ground_state": ["The learned potential PET-MAD, first guess at the structure, which DFT may not use (12 atoms): 13 s on 4 vCPUs (AMD EPYC).", "r²SCAN single point, 3 runs (12 atoms): from 16 s (48 k-points, spin-polarised) to 18 s (200 k-points) on 4 vCPUs (Intel Xeon), summing to 51 s.", "r²SCAN relaxation, 2 runs (12 atoms): 14 s (36 k-points, 6 steps) and 18 s (48 k-points, 5 steps) on 4 vCPUs (Intel Xeon).", "r²SCAN single point with band energies (12 atoms, 48 k-points, bands at 92 k-points): 8 s on 16 vCPUs (Intel Xeon).", "r²SCAN single point with band energies, 3 runs (12 atoms, 48 k-points): from 8 s (bands at 30 k-points) to 15 s (bands at 31 k-points) on 4 vCPUs, summing to 37 s.", "Together these used 11 vCPU-minutes."]}}